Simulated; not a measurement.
{"formula": "Sr4Ta2O9", "space_group": "P6_3/m", "property": "relaxed structure and formation energy", "method": {"name": "r²SCAN", "program": "dft", "known_error": "On oxides and halides in our tests, it missed measured formation enthalpies by 0.07 eV per atom and volumes by 1% on average. Its competing phases and elements may have used any of our builds. Put on one zero, their energies agreed within 0.13 meV per atom in nine of ten, but about one magnetic run in fifty ended in another state."}, "notes": ["A learned potential took the relaxation's first steps, and DFT finished it. No distortion of lower symmetry was looked for, except any that an order of spins or orbitals brings, so the crystal may be unstable against one.", "The values with spin–orbit coupling rest on a further run, with no atom moved. All the others leave it out.", "The hull is built from a list of measured and predicted phases of these elements, in the same method. Most of those were relaxed by a learned potential and then loosely by DFT, which in a few left the potential's cell as it was.", "In our tests the cohesive energies of 22 transition metals missed by 0.4 eV per atom on average, and a compound carries its elements' errors in proportion.", "A label such as Sr1 counts that element's sites, in the structure's order.", "The formation energy is relative to fcc Sr (ferromagnetic in r²SCAN, unlike the real metal; the moments lower that metal by about 8 meV per Sr atom), bcc Ta and O₂ molecules.", "In a wide-gap oxide of Ti, V, Nb, Ta, Mo or W, the gap in r²SCAN is typically 0 to 15% below the measured edge of absorption, by our tests."], "values": {"formation_energy_eV_per_atom": -3.269, "energy_above_hull_meV_per_atom": 7, "cohesive_energy_eV_per_atom": 6.51, "band_gap_eV": 4.88, "gap_is_direct": false, "least_direct_gap_eV": 4.95, "density_g_per_cm3": 6.04, "volume_Å3_per_atom": 15.69, "magnetic_order": "none", "formation_energy_with_spin_orbit_eV_per_atom": -3.267, "band_gap_with_spin_orbit_eV": 4.85, "least_direct_gap_with_spin_orbit_eV": 4.92, "dimensions_of_bonding": 3, "is_polar": false, "nearest_neighbours_Å": {"Ta–O": 1.89, "Sr–O": 2.46}, "neighbours": {"Sr1": "9 O (3 at 2.54 and 6 at 2.97 Å) [3 more O at 3.36 Å]", "Sr2": "6 O at 2.47 Å [SrO₆ octahedron, angles 82 to 98°]", "Sr3": "6 O (3 at 2.46 and 3 at 2.63 Å)", "Ta": "6 O (3 at 1.89 and 3 at 2.15 Å) [TaO₆ octahedron, uneven bonds, angles 77 to 103°]", "O1": "2 Ta at 2.15 Å (88° apart) and 3 Sr (1 at 2.54 and 2 at 2.63 Å)", "O2": "1 Ta at 1.89 Å and 3 Sr (1 at 2.46, 1 at 2.47 and 1 at 2.97 Å)"}, "shortest_distances_of_other_pairs_Å": {"Ta–Ta": 2.99, "Sr–Ta": 3.41, "Sr–Sr": 3.53}, "lowest_mixture_of_other_formulas": [{"formula": "Sr6Ta2O11", "space_group": "P1", "share_of_atoms": 0.543, "formation_energy_eV_per_atom": -3.219, "structure_is_by_analogy": true}, {"formula": "Sr5Ta4O15", "space_group": "P-3c1", "share_of_atoms": 0.457, "formation_energy_eV_per_atom": -3.329, "structure_is_from": "the Materials Project"}], "energy_above_that_mixture_meV_per_atom": 0}, "measured": ["Measured on Sr4Ta2O9 (cubic): band gap 4.81 eV (powder)."], "structure": {"cell": {"a": 5.885, "c": 15.69}, "sites": [["Sr", "2a", 0, 0, 0.25], ["Sr", "2b", 0, 0, 0], ["Sr", "4f", "1/3", "2/3", 0.1375], ["Ta", "4f", "1/3", "2/3", 0.6548], ["O", "6h", 0.4495, 0.04, 0.25], ["O", "12i", 0.0823, 0.3506, 0.6029]], "relaxed_in": "r²SCAN", "before_relaxation": {"source": "a calculated one from the Alexandria database", "space_group": "P6_3/m", "cell": {"a": 5.938, "c": 15.86}, "sites": [["Sr", "2a", 0, 0, 0.25], ["Sr", "2b", 0, 0, 0], ["Sr", "4f", "1/3", "2/3", 0.1379], ["Ta", "4f", "1/3", "2/3", 0.6546], ["O", "6h", 0.447, 0.0406, 0.25], ["O", "12i", 0.0803, 0.3518, 0.6025]]}}, "notes_on_the_results": {"notes": ["Through its 9 O, Sr1 shares faces with 2 Sr, and edges with 6 Sr and 6 Ta. Through its 6 O, Sr2 shares faces with 2 Sr, and corners with 6 Sr (Sr–O–Sr 110°) and 6 Ta. Through its 6 O, Sr3 shares a face with 1 Sr, edges with 3 Sr and 3 Ta, and corners with 3 Sr (Sr–O–Sr 110°) and 3 Ta. Through its 6 O, Ta shares a face with 1 Ta, edges with 6 Sr, and corners with 6 Sr.", "The crystal lies 7 meV per atom above another structure of this formula, one from Alexandria in space group P2_1/c. That structure has a formation energy of −3.276 eV per atom and 14.4 Å³ per atom, and is listed with 60 atoms in its primitive cell. On its own mesh of k-points, that structure's gap is 4.2 eV in r²SCAN.", "No moments survive from a start with parallel spins.", "The band gap is indirect, from M to Γ. The least direct gap lies at Γ."]}, "run_times": {"relaxation_and_ground_state": ["The learned potential PET-MAD, first guess at the structure, which DFT may not use (30 atoms): 18 s on 4 vCPUs (Intel Xeon).", "r²SCAN single point, 2 runs (30 atoms, 32 k-points): 15 s and 22 s (spin-polarised) on 4 vCPUs (AMD EPYC).", "r²SCAN single point (30 atoms, 147 k-points): 9 s on 16 vCPUs (AMD EPYC).", "r²SCAN relaxation (30 atoms, 32 k-points, 5 steps): 9 s on 16 vCPUs (AMD EPYC).", "r²SCAN single point with band energies, 2 runs (30 atoms, 32 k-points): 7 s (bands at 24 k-points) and 16 s (bands at 51 k-points) on 16 vCPUs (AMD EPYC).", "r²SCAN+SOC single point with band energies (30 atoms, 32 k-points, bands at 8 k-points): 21 s on 16 vCPUs (AMD EPYC).", "Together these used 20 vCPU-minutes."]}}